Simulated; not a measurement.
{"formula": "TiNbMoCo", "space_group": "F-43m", "property": "orbital make-up of the electronic states", "method": {"name": "r²SCAN, with Löwdin's projections of the states", "program": "our DFT code", "known_error": "In our tests on 61 crystals, our DFT code and VASP agreed within 0.05 eV on a centre and 1 point on a share nine times in ten, but another choice of orbitals often changes a share by 10 to 60% of itself, and typically moves a centre by 0.1 eV, or by 0.3 for an early metal's d and 0.7 for a metal's p."}, "notes": ["Our DFT code projects the states on free atoms' orbitals, made orthogonal by Löwdin's method, and our own script averages over energy, so counts and shares are approximate.", "A shell's centre is the mean energy of the middle 80% of its filled states, over all its element's atoms, and its marks are the means around their 10% and 90% points. Its count includes its share of the bonds, so a formally empty shell has one too.", "Energies are from the Fermi level, and states are counted down to −12 eV, or −17 for Ti 3d, Nb 4d and Mo 4d. A shell may have gaps between its marks, so its centre is a mean and needn't be a level. Weight in a distant band can pull a mark far out, and the centre too.", "Densities of states are of both spins, and are converged to about 5%, except beside narrow peaks and in dips. Those at the Fermi level are averaged over about 0.1 eV, so beside a steep edge they take in its tail.", "The rest of the states lies in shells that aren't named, such as most elements' outer s, or in no orbital, as between the atoms. Most metals' empty p shells aren't projected on, so their neighbours' counts and shares take in part of that weight.", "The remaining notes are on the crystal's structure and ground state.", "r²SCAN puts the magnetic metals Cr, Fe and Co too low in energy beside many of their compounds, so one that has been made can seem unstable, most of all where that element is among its competing phases.", "r²SCAN can give a metal moments that are too large, or that the real one lacks, and can choose the wrong order."], "structure": {"cell": {"a": 6.215}, "sites": [["Ti", "4a", 0, 0, 0], ["Nb", "4b", 0.5, 0.5, 0.5], ["Mo", "4c", 0.25, 0.25, 0.25], ["Co", "4d", 0.75, 0.75, 0.75]], "relaxed_in": "r²SCAN", "starting_structure": "a calculated one from the Alexandria database"}, "values": {"filled_shells": {"Ti 3d": {"electrons_per_atom": 2.8, "centre_eV": -1.95, "lower_mark_eV": -3.8, "upper_mark_eV": -0.7}, "Nb 4d": {"electrons_per_atom": 4.3, "centre_eV": -2.53, "lower_mark_eV": -4.2, "upper_mark_eV": -1.0}, "Mo 4d": {"electrons_per_atom": 5.5, "centre_eV": -2.07, "lower_mark_eV": -4.0, "upper_mark_eV": -0.7}, "Co 3d": {"electrons_per_atom": 7.7, "centre_eV": -2.34, "lower_mark_eV": -3.7, "upper_mark_eV": -0.9}}, "states_at_the_fermi_level_per_eV_per_atom": 0.42, "mean_states_per_eV_per_atom_in_ranges_from_the_fermi_level": {"−1.5 to 0 eV": 1.13, "−0.3 to 0 eV": 0.29, "0 to 0.3 eV": 0.55, "0 to 1.5 eV": 0.89}, "shares_at_the_fermi_level_percent": {"Nb 4d": 25, "Ti 3d": 22, "Mo 4d": 19, "Co 3d": 14, "the rest": 20}, "states_at_the_fermi_level_per_eV_per_atom_of_its_element": {"Ti 3d": 0.37, "Nb 4d": 0.41, "Mo 4d": 0.32, "Co 3d": 0.23}}, "ground_state": {"method": "r²SCAN", "program": "our DFT code", "energy_above_hull_meV_per_atom": 107, "magnetic_order": "antiferromagnetic"}, "notes_on_the_results": {"notes": ["Within 1.5 eV of the Fermi level the density of states, per eV and atom and averaged over about 0.1 eV, is highest (2.06) at the lower end of that range. Within 1.5 eV of the Fermi level it is lowest (0.24) at −0.25 eV."]}, "run_times": {"this_property": ["Our DFT code, r²SCAN single point with density of states (8 atoms, 384 k-points, 2,475-point k-mesh for the density of states, spin-polarised): 30 s on 16 vCPUs (AMD EPYC)."]}}